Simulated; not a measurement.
{"formula": "MgGeTeO6", "space_group": "P-31c", "property": "doping limits", "method": {"name": "r²SCAN supercells of the charged native defects, at one k-point, corrected for their size, and set against HSE06's band edges", "program": "VASP 6.6.1, with our DFT code for the band edges and the permittivity, and pydefect 0.10.1 for the correction", "known_error": "Where two crystals' limits differed by 0.75 eV or more, the one with the lower value had reached the higher measured carrier density in 26 of 26 p-type pairs, mostly against three oxides, and 36 of 47 n-type ones, and in wide gaps the limits can be too hopeful by 0.7 eV or more."}, "notes": ["The limits are from vacancies of Mg, Ge, Te and O; the vacancy of a whole TeO₆ ion; interstitial Mg, Ge, Te and O; the antisites O on Mg, O on Te, O on Ge, Mg on O, Te on O, Te on Mg, Te on Ge, Ge on O, Ge on Mg, Mg on Te, Mg on Ge and Ge on Te. Net charges are in brackets, with any spin. With its electrons paired, each is taken at its usual charges, or, if it has none, at growing charges of both signs, up to one that is too great for it, and beyond 4 only as far as its ions' full charges lead. Unpaired electrons are tried where one of those states has a level for them. A listed state needn't be the defect's stable one anywhere in the gap, and at a high charge may include carriers that the host traps beside it. No molecular ion was calculated as an interstitial. The supercell has 72 atoms, and its images lie 9.9 Å apart. There, at one mean-value k-point, away from Γ, VASP relaxed 137 defect structures with PBEsol, and then, with r²SCAN, each defect's best at each charge that it held. A relaxation stops, often at its first step in the second functional, once it is predicted to gain under 4 meV more in the first or 8 meV in the second, and that gain is counted. One that runs out of steps may have up to 50 meV left. The size correction (after Kumagai and Oba) uses a static permittivity of 7.8 to 10.6 by axis.", "A limit is the Fermi level at which the first of these native defects costs nothing, and says nothing of whether a dopant dissolves or is shallow.", "The remaining notes are on the crystal's structure and ground state.", "The gap in r²SCAN is typically 20 to 30% too narrow, by our tests."], "caution": "Some of these results are doubtful; see the notes after them.", "structure": {"cell": {"a": 4.969, "c": 9.096}, "sites": [["Mg", "2b", 0, 0, 0], ["Ge", "2c", "1/3", "2/3", 0.25], ["Te", "2d", "2/3", "1/3", 0.25], ["O", "12i", 0.0045, 0.359, 0.1354]], "relaxed_in": "r²SCAN", "starting_structure": "a calculated one from the Alexandria database"}, "values": {"host_band_gap_eV": 4.73, "p_type_limit_above_valence_band_eV": 1.79, "n_type_limit_below_conduction_band_eV": 0.86, "growth_for_these_limits": "the one that needs the least gas", "are_only_lower_bounds": true}, "ground_state": {"method": "r²SCAN", "program": "our DFT code", "energy_above_hull_meV_per_atom": 0, "magnetic_order": "none"}, "notes_on_the_results": {"notes": ["Aligned by the mean electrostatic potential, HSE06's valence-band top lies 0.92 eV below r²SCAN's, and its conduction-band bottom 0.32 eV above r²SCAN's, whose gap is 3.49 eV with the supercell's settings. These values leave out spin–orbit coupling, which hardly changes the ground state's gap. The chemical potentials are bounded by the crystal's competing phases, calculated in our DFT code with r²SCAN at 0 K, and by O₂ at 1000 K and 1 bar, with free energies from CODATA and the NIST-JANAF tables. Any lower form of its own formula is ignored.", "p-type limit: 1.79 eV, counted from the valence-band top into the gap. With the Fermi level there, Te on Ge (2+) costs nothing. This is with chemical potentials, counted from the elements at 0 K, of −5.34 eV for Mg, −3.44 eV for Ge, −1.30 eV for Te and −1.01 eV for O, in equilibrium with solid GeO₂ from the Materials Project, solid Mg₃TeO₆ from the Materials Project and solid Mg₂Te₃O₈ from the Materials Project. By these energies the crystal can't form from O₂ at 1000 K and 1 bar (−1.10 eV for O), so the growth that needs the least of that gas is taken, whether or not it is the best. For p-type doping it is usually the worst.", "In that growth, with the Fermi level at the valence-band top, the formation energies, in the order in which the donors would pin it, are −3.59 eV for Te on Ge (2+), −3.20 eV for Te on Mg (2+), −3.00 eV for interstitial Mg (2+), −4.17 eV for Te on Mg (3+, spin 1/2), −5.47 eV for Te on Mg (4+), −2.61 eV for Ge on Mg (2+), −5.58 eV for Te on O (5+, spin 1/2), −6.58 eV for Te on O (6+), −4.32 eV for interstitial Ge (4+), −4.66 eV for interstitial Te (5+, spin 1/2), −5.58 eV for interstitial Te (6+), −1.80 eV for the O vacancy (2+), −2.76 eV for Mg on O (4+), −1.80 eV for interstitial Ge (3+, spin 1/2), −1.79 eV for Mg on O (3+, spin 1/2), −1.66 eV for interstitial Te (3+, spin 1/2), −2.70 eV for Ge on O (5+, spin 1/2), −3.10 eV for Ge on O (6+), −1.83 eV for Ge on O (4+), −1.73 eV for Te on O (4+), −0.38 eV for Te on Ge (+, spin 1/2), −1.42 eV for interstitial Te (4+), −1.35 eV for the TeO₆ vacancy (6+), −0.45 eV for Mg on O (2+), −0.55 eV for the TeO₆ vacancy (5+, spin 1/2), 0.04 eV for the O vacancy (+, spin 1/2), 0.23 eV for Ge on O (3+, spin 1/2), 0.42 eV for Te on O (3+, spin 1/2), 0.44 eV for interstitial Ge (2+), 0.56 eV for Ge on Mg (+, spin 1/2), 0.84 eV for interstitial Mg (+, spin 1/2), 2.08 eV for Te on O (2+), 2.34 eV for Ge on O (2+), 4.97 eV for O on Mg (3+, spin 1/2), 7.57 eV for O on Te (3+, spin 1/2), 2.56 eV for interstitial Ge (+, spin 1/2), 5.18 eV for O on Mg (2+, spin 1), 7.82 eV for O on Te (2+, spin 1), 5.07 eV for Te on O (+, spin 1/2), 5.92 eV for O on Mg (+, spin 1/2), 7.72 eV for O on Ge (+, spin 1/2) and 9.58 eV for O on Te (+, spin 1/2). Where a defect costs more at a greater charge, by these energies it never takes that charge with the Fermi level in the gap. For a lower form of Te on O (4+) there is only a rough estimate from PBEsol, by which it would pin the Fermi level later. Te on Ge (2+) has 6 O at 1.92 Å, where Ge had 6 O at 1.90 Å.", "n-type limit: 0.86 eV, counted from the conduction-band bottom into the gap. With the Fermi level there, Mg on Ge (2−) costs nothing. This is in the same growth.", "In that growth, with the Fermi level at the conduction-band bottom, the formation energies, in the order in which the acceptors would pin it, are −1.73 eV for Mg on Ge (2−), −1.50 eV for Ge on Te (2−), −0.65 eV for the Mg vacancy (2−), 0.46 eV for the Ge vacancy (4−), 1.13 eV for Mg on Te (4−), 1.54 eV for the Ge vacancy (3−, spin 1/2), 1.85 eV for Mg on Te (3−, spin 1/2), 5.22 eV for O on Ge (6−), 0.94 eV for Ge on Te (−, spin 1/2), 0.98 eV for Mg on Ge (−, spin 1/2), 6.62 eV for the Te vacancy (6−), 4.47 eV for O on Mg (4−), 4.55 eV for O on Ge (4−), 6.21 eV for the Te vacancy (5−, spin 1/2), 3.91 eV for O on Ge (3−, spin 1/2), 4.00 eV for O on Mg (3−, spin 1/2), 3.45 eV for interstitial O (2−), 7.48 eV for O on Te (4−), 4.15 eV for O on Mg (2−), 4.62 eV for O on Ge (2−), 9.40 eV for Ge on O (4−), 7.19 eV for O on Te (3−, spin 1/2), 10.04 eV for Te on O (4−), 2.56 eV for the Mg vacancy (−, spin 1/2), 9.18 eV for Te on O (3−, spin 1/2), 9.28 eV for Ge on O (3−, spin 1/2), 3.83 eV for interstitial O (−, spin 1/2), 8.19 eV for Te on O (2−), 8.25 eV for O on Te (2−, spin 1), 8.84 eV for Ge on O (2−), 4.54 eV for O on Mg (−, spin 1/2), 6.44 eV for O on Ge (−, spin 1/2), 8.55 eV for Te on O (−, spin 1/2), 9.31 eV for Ge on O (−, spin 1/2) and 9.98 eV for O on Te (−, spin 1/2). Where a defect costs more at a greater charge, by these energies it never takes that charge with the Fermi level in the gap. For O on Te (6−) there is only a rough estimate from PBEsol, by which it would pin the Fermi level later. Mg on Ge (2−) has 6 O at 2.01 Å, where Ge had 6 O at 1.90 Å.", "HSE06 often falls short in a gap this wide. DD-RSH-CAM, a hybrid whose exact exchange follows the crystal's screening in r²SCAN, puts the band edges 6.6 eV apart, by our DFT code and without spin–orbit coupling. In oxides that is often 0.5 eV or more too wide. With its edges in place of HSE06's, the same defects would give a p-type limit of 3.13 eV and an n-type limit of 1.38 eV. In our tests on four oxides and nitrides, published n-type limits lay within about 0.2 eV of DD-RSH-CAM's, and three p-type ones between the two hybrids'.", "O on Mg (4+), O on Te (4+), O on Ge (2+), Te on O (8+) and Te on O (7+) are left out, since each doesn't hold that charge here, and takes electrons from the valence band or from distant atoms. O on Ge (5−), Mg on O (2−), Mg on O (−), Ge on Te (4−) and Ge on Te (3−) are left out, since each doesn't hold that charge here, and gives electrons to the conduction band or to distant atoms. O on Te (8−) is left out, since it gave no energy, so a limit may in truth lie deeper in the gap. Whether a defect holds a charge was tested only in PBEsol or r²SCAN, so a state that is left out might be held with the Fermi level between r²SCAN's band edge and HSE06's. One of the runs for O on Ge (6−) gave no usable energy, so a cheaper form may have been missed."]}, "run_times": {"this_property": ["Our DFT code, r²SCAN single point (18 atoms, 75 k-points): 8 s on 4 vCPUs (Intel Xeon Platinum 8488C).", "Our DFT code, HSE06 single point with band energies (18 atoms, 32 k-points, bands at 3 k-points): 45 s on 16 vCPUs (Intel Xeon Platinum 8488C).", "Our DFT code, r²SCAN single point with band energies (18 atoms, 144 k-points, bands at 4 k-points): 15 s on 4 vCPUs (Intel Xeon 6975P-C).", "Our DFT code, r²SCAN DFPT Γ-point phonons, permittivity and Born charges with their ground state (18 atoms, 75 k-points, further k-points of its own for the field's response): 29 s on 16 vCPUs (AMD EPYC).", "pydefect, finite-size charge corrections, 215 runs: 2 to 4 s each on 4 vCPUs (Intel Xeon), summing to 7.7 min.", "Our DFT code, r²SCAN DFPT permittivity and Born charges with their ground state (18 atoms, 75 k-points, further k-points of its own for the field's response): 13 s on 16 vCPUs (AMD EPYC).", "Our DFT code, RPA@r²SCAN dielectric matrix at one q-point with its ground state (18 atoms, 4 k-points, 811 empty bands, 150 eV screening cutoff): 14 s on 16 vCPUs (AMD EPYC).", "Our DFT code, DD-RSH-CAM single point (18 atoms, 32 k-points): 18 s on 16 vCPUs (AMD EPYC).", "Our DFT code, DD-RSH-CAM's screened stand-in single point with band energies (18 atoms, 32 k-points, bands at 3 k-points): 44 s on 16 vCPUs (AMD EPYC).", "Its runs, timed or not, include those on the perfect crystal, and any on an element, but not those behind its hull of competing phases."]}}